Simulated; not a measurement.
{"formula": "Ni2NbSn", "space_group": "Fm-3m", "property": "optical response and colour of a metal", "method": {"name": "r²SCAN", "program": "dft", "known_error": "In our tests on 21 metals, its reflectance near 633 nm missed the measured one by 4 percentage points in the median, but by 19 to 28 in copper, TiN and AuAl₂, and in an earlier test by 38 in VN."}, "notes": ["The spectrum is that of independent particles, without local fields or spin–orbit coupling. The free electrons' damping isn't calculated, but taken as 0.1 eV. The transitions between bands are smeared by 0.1 eV, and their lifetimes, which would smooth peaks and dips, are left out.", "A reflectance is a flat surface's at normal incidence, and the colour is that of its mirror reflection in daylight. They and ε are means over polarisations. The film is free-standing and has that mean ε, and the sunlight is AM1.5G. The sphere is far smaller than the wavelength, and a value for a range is a mean over photon energy.", "The lowest plasmon is taken as the first energy at which ε₁ rises through zero with an ε₂ under 2, or under 5 if that zero is sharp. The strongest peak of energy loss can lie far higher. Over 8 eV ε₁ often grazes zero, so the plasmon can be many eV wide, and another zero could have counted. Its energy hasn't been tested against measurement.", "The remaining notes are on the crystal's structure and ground state.", "A real form can lie above another if it is made at high pressure or temperature. DFT can also misrank two forms, as r²SCAN puts rutile above anatase, and hcp Co above bcc."], "structure": {"cell": {"a": 6.149}, "sites": [["Ni", "8c", 0.25, 0.25, 0.25], ["Nb", "4a", 0, 0, 0], ["Sn", "4b", 0.5, 0.5, 0.5]], "relaxed_in": "r²SCAN", "starting_structure": "a measured one from the Crystallography Open Database"}, "values": {"unscreened_plasma_energy_of_free_electrons_eV": 4.42, "lowest_plasmon_eV": 16.24, "interband_onset_eV": null, "reflectance_percent": {"450 nm": 51, "550 nm": 46, "633 nm": 44, "650 nm": 42}, "permittivity_at_633_nm": {"ε1": 14, "ε2": 14}, "interband_ε2": {"0.5 eV": 16, "0.75 eV": 23, "1 eV": 26, "1.25 eV": 16, "1.5 eV": 12, "2 eV": 15, "3 eV": 33, "5 eV": 11}, "colour_CIELAB": {"L*": 74, "a*": 0, "b*": -6, "C*": 6}, "sunlight_absorbed_by_an_opaque_piece_percent": 50, "daylight_through_a_10_nm_film_percent": 24, "absorption_of_a_small_sphere_in_water_um2_per_um3": {"400 to 700 nm": 7.3, "700 to 1350 nm": 6.4}, "mean_interband_ε2_from_800_to_2500_nm": 20}, "ground_state": {"method": "r²SCAN", "program": "dft", "energy_above_hull_meV_per_atom": 87, "magnetic_order": "none"}, "notes_on_the_results": {"notes": ["The mean ε₁ first rises through zero at 0.84 eV, but with an ε₂ of 28 that is too damped to count as a plasmon. The lowest zero that is sharp, or has little loss, is the plasmon at 16.24 eV.", "Up to 8 eV, the mean ε₂ of the transitions between bands has local peaks of 26 at 0.9 eV, 33 at 3.0 eV, 9.6 at 6.2 eV and 8.9 at 7.4 eV. It is already over 1 at 0.3 eV, the lowest energy that is looked at, so no onset is given. A clear window, in which it stays under 1 just above the plasmon, is looked for only where the plasmon lies under 5 eV.", "Between 0.5 and 5 eV, a small sphere of it in water absorbs with its most prominent peak at 1.37 eV, where its cross-section for each volume is 8.2 μm² per μm³ and ε is 3.7 + 14i. By 5 eV that cross-section has risen further, to 49. The sphere's plasmon needs ε₁ near −3.5 and a small ε₂.", "The remaining notes are on the crystal's structure and ground state.", "Another structure of this formula, one from Alexandria in space group P6_3/mmc, lies 47 meV per atom below the crystal."]}, "run_times": {"this_property": ["r²SCAN single point with independent-particle optics (4 atoms, 1,024 k-points, 34 empty bands): 1.7 min on 4 vCPUs (Intel Xeon)."]}}